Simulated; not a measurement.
{"formula": "BaAu2GeSe2S2", "space_group": "C2", "property": "large polarons", "method": {"name": "r²SCAN+rVV10, by Fröhlich's model and Feynman's solution of it, from the band masses, the Born charges and the vibrations at Γ, with the response to a field in r²SCAN", "program": "dft", "known_error": "In our tests on six simple semiconductors and halides, the electrons' coupling lay within 20% of the value that follows from measurements in five (listed by Devreese, arXiv:cond-mat/0004497) and was half of it in CuCl (whose measured phonon we took from memory), and holes, edges of d or f bands and compounds of Pb, Bi or Po weren't tested."}, "notes": ["Spin–orbit coupling is left out. Where an edge is made of the levels of Au or Se, other than s levels, it can change that carrier's mass severalfold, and the other values change with the mass.", "Masses are in electron masses, at the polar phonons' energy from each band edge, and α is the Fröhlich coupling. The model leaves out short-range forces, which can trap a carrier whatever its α.", "Here k is in the reciprocal vectors of the cell that is given."], "caution": "Some of these results are doubtful; see the notes after them.", "structure": {"cell": {"a": 11.365, "b": 6.527, "c": 7.835, "beta": 134.06}, "sites": [["Ba", "2a", 0, 0, 0], ["Au", "4c", 0.1785, 0.01, 0.669], ["Ge", "2b", 0, 0.4956, 0.5], ["Se", "4c", 0.1701, 0.7068, 0.8442], ["S", "4c", 0.1604, 0.3089, 0.489]], "relaxed_in": "r²SCAN+rVV10", "starting_structure": "a calculated one from the Open Quantum Materials Database"}, "values": {"electron_frohlich_coupling": null, "electron_polaron_binding_meV": null, "electron_polaron_mass_m_e": null, "hole_frohlich_coupling": null, "hole_polaron_binding_meV": null, "hole_polaron_mass_m_e": null, "mean_longitudinal_polar_phonon_meV": null}, "ground_state": {"method": "r²SCAN+rVV10", "program": "dft", "energy_above_hull_meV_per_atom": 31, "magnetic_order": "none"}, "notes_on_the_results": {"notes": ["A polar vibration is so soft that the coupling depends on small errors in the forces. The lowest polar one lies at 32 cm⁻¹, and its kinetic energy is 55% Ba, 21% Au and 18% Se. Adding (2.5 meV)² to the square of each vibration's energy changes the coupling by more than our limit of 8%.", "ε∞ is 6.77 and ε₀ is 12.4, and 1/ε∞ − 1/ε₀, as a mean over directions, is 0.0667. The longitudinal polar modes that screen most lie between 5 and 44 meV. One mean stands for them only roughly. Of all this, only ε∞ counts as a value.", "Electrons, at Γ: the conductivity mass is 0.30, and α uses ⟨√m⟩² = 0.31. Summed over the polar modes, α is 1.31, and with a mean phonon of 13 meV the length √(ħ/2mω) is 31.1 Å. The polaron is bound by 17.1 meV, and its mass is 0.39. None of these numbers for the electrons counts as a value, since they rest on that soft vibration, and since in r²SCAN+rVV10 another valley at the zone-boundary point k = (1, 0, 0), or a flat stretch of the band, lies within 0.05 eV of their edge, and the model leaves that out.", "Holes, at the zone-boundary point k = (1, 0, 0): the conductivity mass is 0.47, and α uses ⟨√m⟩² = 0.55. Summed over the polar modes, α is 1.73, and with a mean phonon of 13 meV the length √(ħ/2mω) is 23.5 Å. The polaron is bound by 22.4 meV, and its mass is 0.71. With the band's anisotropy, the coupling is taken to add to the polaron's mass as α = 2.11 would in a round band. By direction and band, the masses run from about 0.28 to 2.0 or more, so one mass stands for them only roughly. None of these numbers for the holes counts as a value, since they rest on that soft vibration.", "With so narrow a calculated gap, ε∞ and a light band's mass can be far off, and the polarons' values with them.", "The remaining notes are on the crystal's structure and ground state.", "At its size, the gap in r²SCAN+rVV10 is typically 20 to 40% too narrow, by our tests, and can be under half the real one."]}, "run_times": {"this_property": ["r²SCAN+rVV10 finite-difference Γ-point phonons with their ground state (8 atoms, 108 k-points): 2.5 min on 16 vCPUs (Intel Xeon).", "r²SCAN DFPT permittivity and Born charges with their ground state (8 atoms, 108 k-points, further k-points of its own for the field's response): 44 s on 16 vCPUs (Intel Xeon).", "r²SCAN+rVV10 single point with band energies, 2 runs (8 atoms, 108 k-points, bands at 105 k-points): 16 to 19 s each on 16 vCPUs (Intel Xeon).", "r²SCAN+rVV10 single point with band energies, 2 runs (8 atoms, 108 k-points, bands at 5 k-points): 24 s each on 4 vCPUs (Intel Xeon).", "Together these used 65 vCPU-minutes."]}}